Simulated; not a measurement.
{"formula": "CaMg2Cu2Ge2", "space_group": "R-3m", "property": "orbital make-up of the electronic states", "method": {"name": "r²SCAN, with Löwdin's projections of the states", "program": "our DFT code", "known_error": "In our tests on 61 crystals, our DFT code and VASP agreed within 0.05 eV on a centre and 1 point on a share nine times in ten, but another choice of orbitals often changes a share by 10 to 60% of itself, and typically moves a centre by 0.1 eV, or by 0.3 for an early metal's d and 0.7 for a metal's p."}, "notes": ["Our DFT code projects the states on free atoms' orbitals, made orthogonal by Löwdin's method, and our own script averages over energy, so counts and shares are approximate.", "A shell's centre is the mean energy of the middle 80% of its filled states, over all its element's atoms, and its marks are the means around their 10% and 90% points. Its count includes its share of the bonds, so a formally empty shell has one too.", "Energies are from the Fermi level, and states are counted down to −12 eV, or −17 for Ge 4s and Ge 4p. A shell may have gaps between its marks, so its centre is a mean and needn't be a level. Weight in a distant band can pull a mark far out, and the centre too.", "Densities of states are of both spins, and are converged to about 5%, except beside narrow peaks and in dips. Those at the Fermi level are averaged over about 0.1 eV, so beside a steep edge they take in its tail.", "The rest of the states lies in shells that aren't named, such as most elements' outer s, or in no orbital, as between the atoms. Most metals' empty p shells aren't projected on, so their neighbours' counts and shares take in part of that weight.", "The empty d shell of Ca is projected on for the shares, and not for the counts.", "The d shell of Ca is wide enough to take in part of the neighbours' states, so its weight at the Fermi level can be too high."], "values": {"filled_shells": {"Cu 3d": {"electrons_per_atom": 9.8, "centre_eV": -3.44, "lower_mark_eV": -4.3, "upper_mark_eV": -2.5}, "Ge 4s": {"electrons_per_atom": 1.6, "centre_eV": -9.06, "lower_mark_eV": -10.2, "upper_mark_eV": -3.9}, "Ge 4p": {"electrons_per_atom": 4.2, "centre_eV": -2.96, "lower_mark_eV": -5.4, "upper_mark_eV": -1.0}}, "states_at_the_fermi_level_per_eV_per_atom": 0.21, "mean_states_per_eV_per_atom_in_ranges_from_the_fermi_level": {"−1.5 to 0 eV": 0.32, "−0.3 to 0 eV": 0.21, "0 to 0.3 eV": 0.19, "0 to 1.5 eV": 0.22}, "shares_at_the_fermi_level_percent": {"Ge 4p": 32, "Ca 3d": 24, "Cu 3d": 9, "Ge 4s": 1, "the rest": 34}, "states_at_the_fermi_level_per_eV_per_atom_of_its_element": {"Ca 3d": 0.34, "Cu 3d": 0.063, "Ge 4s": 0.007, "Ge 4p": 0.23}}, "structure": {"cell": {"a": 4.25, "c": 24.875}, "sites": [["Ca", "3a", 0, 0, 0], ["Mg", "6c", 0, 0, 0.1336], ["Cu", "6c", 0, 0, 0.4206], ["Ge", "6c", 0, 0, 0.2516]], "relaxed_in": "r²SCAN", "starting_structure": "a calculated one from the Alexandria database"}, "ground_state": {"method": "r²SCAN", "program": "our DFT code", "energy_above_hull_meV_per_atom": 28, "magnetic_order": "none"}, "notes_on_the_results": {"notes": ["Within 1.5 eV of the Fermi level the density of states, per eV and atom and averaged over about 0.1 eV, is highest (0.70) at −1.30 eV. Within 1.5 eV of the Fermi level it is lowest (0.13) at −0.45 eV."]}, "run_times": {"this_property": ["Our DFT code, r²SCAN single point with density of states, 2 runs (7 atoms, 10×10×10 k-mesh, 18×18×18 k-mesh for the density of states): 23 to 24 s each on 16 vCPUs (AMD EPYC).", "Of these, the runs added for the analysis of the shells (methods run: r²SCAN) used 6.4 vCPU-minutes.", "Of these, the runs added for the analysis of the Fermi level (methods run: r²SCAN) used 6.1 vCPU-minutes.", "A calculation may also rest on runs that weren't added for it."]}}